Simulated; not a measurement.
{"material": "amorphous SiO₂/largely crystalline HfO₂ with an oxide layer of 50% Nd and 50% P", "family": "dipole layers between amorphous silica and largely crystalline hafnia", "design": {"dopant": "Nd", "codopant": "P", "share": 50}, "added_cations_1e14_per_cm2": {"Nd": 3.63, "P": 3.63}, "method": "Learned potentials made this structure. NEP89 quenched the two films, and PET-MAD relaxed them, and then, with every mass set to 25 u, melted the middle of the stack at 5000 K, held it at 3200 K for 4.5 ps, cooled it to 1400 K in 9 ps and then to 100 K, and relaxed it. r²SCAN in our DFT code at 500 eV (PAW, Γ point, dipole correction) then relaxed it for up to 12 steps, towards 0.12 eV/Å. Atoms tagged 0 stayed where the potentials put them, and those tagged 2 moved as one body. The undoped stacks' and crystalline oxides' values were calculated beforehand in our DFT code, with the same PAW files. A threshold shift is the vacuum step of a blank, which is the same stack with a layer of HfO₂, less this stack's. The learned potential is poor for open 4f shells, so it melted La in place of Nd, and only the DFT relaxation tells the two apart. There Nd is trivalent, with its 4f electrons held in the core, so their levels are left out of the gap. In trials with P alone, no chain of bonds joined the silica to the hafnia in 3 of 16 cells. The shift of such a cell is that of two separate faces with the oxide between them, and not of a bonded gate stack.", "check_against_measurements": "This method missed its check: for six elements, differences between mean shifts were 0.32 V off, where 0.25 was allowed and predicting no change gives 0.44. That supports a large change's direction, and not its size. The other quantities are unchecked. No measured shift was compared for Nd. No measured shift was compared for P.", "limits": "There is no silicon channel, gate metal or fixed charge, and the layer was put at the interface by hand. The potentials have no explicit long-range electrostatics. PET-MAD's energies favour large dipoles more than r²SCAN's do, so it probably exaggerates differences between layers. The slab's free faces can set its gap. The melt's height is fixed by an assumed volume for each oxide, which the added thickness mostly repeats.", "note": "This is one small glass. Its step scatters from glass to glass by 0.6 to 1.2 V, depending on the layer, so only the mean of many is a prediction. A state's shares are as our DFT code divides it among the atoms, and another division would give other shares.", "caution": "Some of these results are doubtful; see the notes after them.", "zero_of_the_shifts": "The blank only adds HfO₂ to HfO₂, which should shift nothing, yet its vacuum step lies 0.26 ± 0.05 V from that of the stack with no layer, for an unknown cause. So the zero of these shifts is unsure by about that much, and those from the blank were mostly more negative than the measured ones.", "threshold_shift_of_all_cells_V": {"mean": -0.519, "standard_error": 0.081, "cells": 128, "mean_from_the_stack_with_no_layer": -0.254}, "r2SCAN": {"vacuum_step_hafnia_less_silica_eV": 0.171, "slab_gap_eV": 3.973, "highest_filled_state_shares": {"O": 0.94, "Si": 0.0, "Hf": 0.06, "Nd": 0.0, "P": 0.0}, "lowest_empty_state_shares": {"O": 0.72, "Si": 0.28, "Hf": 0.0, "Nd": 0.0, "P": 0.0}, "threshold_shift_V": -1.664, "largest_force_left_eV_per_angstrom": 0.18, "dopants": {"Nd": {"effective_coordination_number": 5.22, "oxygen_bond_angstrom": 2.359, "share_of_its_oxygens_on_Si": 0.1, "share_of_its_oxygens_on_Hf": 0.57}, "P": {"effective_coordination_number": 3.92, "oxygen_bond_angstrom": 1.541, "share_of_its_oxygens_on_Si": 0.0, "share_of_its_oxygens_on_Hf": 0.62}}, "Si_O_Si_bridges": 48, "oxygens_on_one_Si": 0, "O_O_bonds": 0}, "HSE06_on_that_structure": {"vacuum_step_hafnia_less_silica_eV": 0.118, "slab_gap_eV": 4.913}, "structure_from_the_learned_potentials": {"cell_angstrom": [10.5, 10.5, 30.0], "elements": "O Si Si O O Si Si O O Si O O Si O O O O O Si O O O O O O O O O Si O O Si O O O Si Si O O O Si O O O Si O O Si O O Si Si Si O Si O O O O Si O O Si Si Si O Si Si O O O O Hf Hf O Hf Hf O O O Hf Hf O O O O O O O O O O Hf O O O Hf Hf Hf O O O O O O Hf O Hf O O O O O O O O O Hf Hf Hf O O O Hf O O O Hf O O Hf Hf Hf O O Hf O O Hf O O Hf O Hf O Nd P O O P O O P O O O O O O Nd O O O Nd Nd O O P", "tags": "100010111110100100110000101010101110111100001000010111000110101000100110121112112212122212122221121221112221121211222221211111121211212222111122111111111111111111111111", "positions_angstrom": [[10.293, 0.065, 10.015], [2.773, 7.508, 6.102], [5.548, 6.995, 6.906], [3.584, 1.217, 7.847], [2.578, 1.374, 10.199], [3.217, 6.475, 8.613], [10.386, 5.025, 10.617], [2.912, 2.844, 12.289], [4.406, 10.063, 9.97], [4.626, 9.804, 11.573], [8.245, 2.536, 9.221], [2.497, 7.604, 7.702], [2.439, 1.352, 11.817], [8.548, 8.969, 5.944], [0.393, 4.509, 6.681], [10.437, 9.002, 12.198], [6.854, 7.806, 7.418], [10.115, 5.268, 9.044], [3.947, 1.031, 9.383], [4.459, 8.2, 11.991], [9.142, 8.653, 8.515], [6.147, 5.694, 6.145], [2.276, 0.732, 5.715], [8.913, 0.657, 7.481], [1.386, 4.474, 10.937], [10.33, 0.14, 5.337], [0.906, 0.995, 12.236], [8.212, 4.478, 7.388], [10.236, 0.008, 11.65], [4.796, 1.503, 5.565], [9.201, 4.048, 11.155], [2.027, 4.667, 6.635], [3.065, 6.874, 10.123], [8.749, 0.308, 12.167], [5.152, 2.047, 9.798], [0.05, 9.358, 8.935], [5.314, 3.656, 9.554], [3.443, 0.152, 12.344], [6.093, 10.299, 12.03], [1.993, 7.602, 12.285], [6.69, 4.342, 6.845], [7.545, 0.778, 5.221], [4.416, 7.71, 5.95], [2.776, 3.269, 6.225], [7.354, 0.607, 11.411], [5.593, 3.934, 7.988], [2.401, 5.958, 5.667], [9.656, 5.201, 7.496], [9.346, 6.672, 6.885], [7.267, 2.212, 11.64], [8.824, 0.057, 5.949], [2.921, 4.233, 11.433], [0.615, 7.796, 11.402], [0.854, 8.273, 9.866], [1.202, 10.078, 6.042], [2.55, 5.073, 8.123], [4.798, 6.534, 8.267], [10.261, 6.435, 11.411], [3.916, 4.198, 10.141], [6.364, 1.635, 5.978], [6.6, 4.281, 10.34], [6.475, 1.238, 7.56], [7.874, 3.304, 10.612], [3.366, 1.736, 6.332], [7.773, 1.135, 8.544], [0.888, 9.844, 7.633], [3.376, 7.014, 11.662], [8.456, 7.984, 7.21], [6.737, 3.186, 5.733], [3.578, 5.52, 12.234], [7.434, 0.197, 9.827], [1.851, 8.677, 5.449], [4.643, 3.305, 20.641], [4.579, 2.173, 24.353], [5.869, 7.741, 15.889], [8.011, 3.229, 20.744], [1.132, 8.384, 20.658], [2.828, 1.024, 24.777], [2.918, 2.012, 20.735], [10.039, 0.151, 17.31], [2.826, 10.09, 23.25], [6.331, 10.089, 23.248], [2.974, 7.369, 20.495], [4.579, 3.426, 22.771], [7.868, 9.754, 19.003], [6.331, 8.716, 24.718], [9.829, 8.715, 24.729], [8.09, 8.678, 22.767], [1.187, 1.719, 18.882], [2.826, 6.277, 24.779], [8.428, 7.28, 18.75], [4.579, 0.701, 22.962], [9.826, 4.835, 23.254], [8.078, 5.954, 22.959], [6.33, 1.024, 24.776], [2.716, 9.846, 21.152], [8.07, 8.362, 20.646], [4.578, 7.423, 24.35], [4.909, 3.512, 17.256], [1.07, 8.677, 22.767], [8.081, 3.428, 22.77], [0.761, 7.131, 19.015], [6.371, 1.975, 20.804], [4.723, 1.93, 18.854], [1.078, 0.704, 22.961], [2.825, 4.836, 23.257], [4.577, 5.951, 22.964], [1.147, 3.129, 20.63], [6.386, 4.446, 21.155], [6.33, 3.465, 24.724], [4.64, 4.445, 18.996], [8.081, 0.704, 22.958], [9.78, 7.236, 21.017], [6.416, 9.855, 21.13], [1.077, 3.426, 22.774], [2.824, 8.716, 24.718], [6.328, 6.276, 24.777], [8.081, 2.171, 24.352], [6.328, 4.837, 23.253], [7.253, 8.483, 17.404], [4.58, 8.676, 22.767], [2.59, 5.708, 14.738], [6.403, 7.312, 20.82], [6.236, 0.532, 19.412], [5.342, 5.377, 16.515], [0.79, 4.466, 19.22], [9.635, 4.601, 21.158], [8.08, 7.423, 24.349], [8.628, 8.328, 16.156], [9.824, 3.463, 24.728], [9.974, 0.532, 19.277], [2.89, 0.484, 19.413], [1.075, 7.424, 24.351], [4.604, 9.787, 19.389], [9.825, 6.272, 24.779], [9.829, 10.085, 23.252], [9.828, 1.02, 24.779], [1.076, 5.952, 22.963], [4.734, 8.311, 20.756], [9.829, 2.068, 20.682], [1.201, 9.702, 19.109], [9.759, 5.849, 19.525], [2.828, 3.466, 24.729], [1.078, 2.17, 24.356], [3.599, 7.196, 16.884], [2.665, 5.739, 18.784], [1.893, 4.828, 15.758], [5.902, 10.398, 17.225], [2.838, 4.49, 21.087], [8.272, 3.059, 17.775], [5.681, 7.236, 18.247], [2.962, 4.118, 16.775], [5.102, 6.842, 16.869], [3.287, 0.296, 17.272], [9.486, 2.884, 16.941], [1.166, 3.604, 15.2], [4.458, 10.036, 15.175], [8.068, 1.835, 18.794], [8.401, 4.23, 18.843], [0.196, 8.33, 16.927], [1.473, 9.421, 15.404], [6.95, 3.224, 17.061], [9.832, 9.797, 20.952], [1.034, 1.503, 16.334], [3.106, 8.201, 14.722], [4.755, 1.855, 16.051], [1.051, 5.754, 16.669], [4.612, 0.368, 16.421]]}, "structure_after_r2SCAN": {"cell_angstrom": [10.5, 10.5, 30.0], "elements": "O Si Si O O Si Si O O Si O O Si O O O O O Si O O O O O O O O O Si O O Si O O O Si Si O O O Si O O O Si O O Si O O Si Si Si O Si O O O O Si O O Si Si Si O Si Si O O O O Hf Hf O Hf Hf O O O Hf Hf O O O O O O O O O O Hf O O O Hf Hf Hf O O O O O O Hf O Hf O O O O O O O O O Hf Hf Hf O O O Hf O O O Hf O O Hf Hf Hf O O Hf O O Hf O O Hf O Hf O Nd P O O P O O P O O O O O O Nd O O O Nd Nd O O P", "tags": "100010111110100100110000101010101110111100001000010111000110101000100110121112112212122212122221121221112221121211222221211111121211212222111122111111111111111111111111", "positions_angstrom": [[10.276, 0.067, 9.994], [2.773, 7.508, 6.102], [5.548, 6.995, 6.906], [3.584, 1.217, 7.847], [2.56, 1.418, 10.202], [3.217, 6.475, 8.613], [10.367, 5.022, 10.622], [2.875, 2.865, 12.306], [4.376, 10.082, 9.961], [4.588, 9.797, 11.572], [8.243, 2.531, 9.22], [2.497, 7.604, 7.702], [2.424, 1.371, 11.83], [8.548, 8.969, 5.944], [0.393, 4.509, 6.681], [10.428, 9.014, 12.18], [6.854, 7.806, 7.418], [10.115, 5.268, 9.044], [3.924, 1.051, 9.397], [4.454, 8.202, 11.913], [9.142, 8.653, 8.515], [6.147, 5.694, 6.145], [2.276, 0.732, 5.715], [8.913, 0.657, 7.481], [1.364, 4.473, 10.923], [10.33, 0.14, 5.337], [0.879, 0.999, 12.199], [8.212, 4.478, 7.388], [10.204, 0.036, 11.625], [4.796, 1.503, 5.565], [9.193, 4.037, 11.151], [2.027, 4.667, 6.635], [3.054, 6.819, 10.148], [8.721, 0.31, 12.134], [5.134, 2.068, 9.792], [0.05, 9.358, 8.935], [5.302, 3.674, 9.566], [3.428, 0.178, 12.33], [6.06, 10.307, 12.015], [1.944, 7.65, 12.271], [6.69, 4.342, 6.845], [7.545, 0.778, 5.221], [4.416, 7.71, 5.95], [2.776, 3.269, 6.225], [7.315, 0.607, 11.4], [5.593, 3.934, 7.988], [2.401, 5.958, 5.667], [9.656, 5.201, 7.496], [9.346, 6.672, 6.885], [7.238, 2.211, 11.625], [8.824, 0.057, 5.949], [2.892, 4.256, 11.458], [0.6, 7.788, 11.364], [0.862, 8.28, 9.844], [1.202, 10.078, 6.042], [2.55, 5.073, 8.123], [4.798, 6.534, 8.267], [10.222, 6.453, 11.366], [3.927, 4.234, 10.189], [6.364, 1.635, 5.978], [6.605, 4.291, 10.322], [6.475, 1.238, 7.56], [7.863, 3.304, 10.613], [3.366, 1.736, 6.332], [7.773, 1.135, 8.544], [0.888, 9.844, 7.633], [3.344, 7.038, 11.716], [8.456, 7.984, 7.21], [6.737, 3.186, 5.733], [3.466, 5.535, 12.319], [7.418, 0.193, 9.814], [1.851, 8.677, 5.449], [2.236, 4.121, 20.615], [2.19, 2.946, 24.35], [3.505, 8.456, 15.798], [5.616, 4.023, 20.748], [-1.255, 9.168, 20.638], [0.438, 1.797, 24.774], [0.534, 2.804, 20.749], [7.778, 1.06, 17.27], [0.436, 10.863, 23.247], [3.942, 10.862, 23.245], [0.59, 8.153, 20.407], [2.189, 4.198, 22.768], [5.502, 10.584, 18.959], [3.941, 9.489, 24.715], [7.44, 9.488, 24.726], [5.7, 9.45, 22.764], [-1.187, 2.578, 18.924], [0.437, 7.05, 24.775], [6.056, 8.108, 18.793], [2.189, 1.474, 22.959], [7.437, 5.608, 23.251], [5.689, 6.726, 22.955], [3.94, 1.797, 24.773], [0.345, 10.606, 21.149], [5.674, 9.166, 20.64], [2.189, 8.196, 24.347], [2.496, 4.264, 17.233], [-1.319, 9.45, 22.764], [5.692, 4.2, 22.766], [-1.636, 7.956, 18.959], [3.985, 2.773, 20.759], [2.317, 2.727, 18.841], [-1.312, 1.477, 22.958], [0.436, 5.609, 23.253], [2.188, 6.724, 22.96], [-1.252, 3.967, 20.62], [3.985, 5.236, 21.146], [3.941, 4.238, 24.721], [2.192, 5.246, 18.944], [5.691, 1.477, 22.955], [7.413, 8.022, 21.029], [4.038, 10.655, 21.11], [-1.312, 4.199, 22.771], [0.435, 9.489, 24.715], [3.939, 7.048, 24.774], [5.691, 2.944, 24.349], [3.939, 5.61, 23.25], [4.927, 9.257, 17.381], [2.19, 9.449, 22.764], [0.424, 6.376, 14.642], [3.989, 8.132, 20.785], [3.842, 1.319, 19.382], [2.959, 6.068, 16.379], [-1.609, 5.276, 19.156], [7.288, 5.379, 21.143], [5.691, 8.196, 24.346], [6.326, 9.12, 16.181], [7.435, 4.236, 24.725], [7.573, 1.324, 19.261], [0.504, 1.281, 19.426], [-1.314, 8.197, 24.348], [2.206, 10.581, 19.379], [7.436, 7.044, 24.776], [7.439, 10.858, 23.249], [7.439, 1.793, 24.776], [-1.313, 6.725, 22.96], [2.315, 9.121, 20.764], [7.427, 2.854, 20.653], [-1.192, 10.53, 19.12], [7.377, 6.68, 19.518], [0.439, 4.239, 24.726], [-1.312, 2.943, 24.353], [1.327, 7.899, 16.931], [0.245, 6.55, 18.713], [-0.43, 5.657, 15.67], [3.45, 11.168, 17.209], [0.43, 5.294, 21.056], [5.851, 3.912, 17.794], [3.51, 7.853, 18.139], [0.505, 4.814, 16.741], [2.82, 7.525, 16.814], [0.829, 1.114, 17.258], [7.083, 3.828, 16.964], [-1.297, 4.539, 15.095], [2.003, 10.793, 15.165], [5.688, 2.656, 18.754], [5.96, 5.07, 18.863], [-2.044, 9.259, 16.877], [-0.788, 9.677, 15.192], [4.542, 4.036, 17.057], [7.434, 10.581, 20.936], [-1.343, 2.732, 16.594], [1.006, 8.732, 14.664], [2.331, 2.619, 16.024], [-1.17, 6.662, 16.571], [2.16, 1.132, 16.4]]}, "notes_on_the_results": {"known_limit": "Where our DFT code holds a lanthanide's 4f shell in the core, it uses pslibrary's PAW files with an added f projector. That projector was set by agreement with VASP, so a repeat in VASP isn't wholly independent. "}, "run_times": ["melt and quench of 2 cells with the learned potential PET-MAD, 64 runs (168 atoms): 2,090 to 5,038 s each on 4 vCPUs (AMD EPYC, Intel Xeon).", "r²SCAN relaxation in our DFT code, 128 runs (168 atoms): 156 to 801 s each on 16 vCPUs (AMD EPYC, Intel Xeon).", "HSE06 single point in our DFT code, 4 runs (168 atoms): 459 to 855 s each on 16 vCPUs (AMD EPYC, Intel Xeon)."]}